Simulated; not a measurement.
{"formula": "Na3MnV2Se6", "space_group": "C2/m", "property": "plasma frequency and Fermi velocity", "method": {"name": "r²SCAN", "program": "The DFT code and BoltzTraP2 26.3.1", "known_error": "In our tests on 28 metals, its plasma frequencies missed the measured ones by 13% in the median and were mostly too high, most of all in the magnets Fe and FeSn, at 1.7 and 2.6 times the measured."}, "notes": ["BoltzTraP2 interpolated the bands from 5235 irreducible k-points. The sums over the Fermi surface are at 300 K, without spin–orbit coupling. The plasma frequency is Drude's, unscreened. All electrons are taken to have one mean free path λ, which isn't calculated. Correlations that make electrons heavier are left out.", "These are the figures of the magnetic order that is given, and can change much with that order.", "The remaining notes are on the crystal's structure and ground state.", "Without a U, r²SCAN can turn an insulating sulfide or selenide with moments into a metal, as r²SCAN did GaV₄S₈ in our tests, though most such metals had no gap in HSE06 either.", "r²SCAN can give a metal moments that are too large, or that the real one lacks, and can choose the wrong order."], "caution": "Some of these results are doubtful; see the notes after them.", "values": {"plasma_frequency_eV": 0.54, "rms_fermi_velocity_1e5_m_per_s": 1.07, "resistivity_times_mean_free_path_1e-16_ohm_m2": 197, "lowest_plasma_frequency_eV": 0.43, "highest_plasma_frequency_eV": 0.7, "resistivity_times_mean_free_path_along_best_axis_1e-16_ohm_m2": 123, "resistivity_times_mean_free_path_along_worst_axis_1e-16_ohm_m2": 286, "spin_polarisation_of_current_percent": 100}, "structure": {"cell": {"a": 6.672, "b": 11.12, "c": 7.137, "beta": 108.03}, "sites": [["Na", "2a", 0, 0, 0], ["Na", "4g", 0, 0.3281, 0], ["Mn", "2d", 0, 0.5, 0.5], ["V", "4h", 0, 0.1533, 0.5], ["Se", "4i", 0.2385, 0, 0.7197], ["Se", "8j", 0.2281, 0.334, 0.6996]], "relaxed_in": "r²SCAN", "starting_structure": "a calculated one from the Alexandria database"}, "ground_state": {"method": "r²SCAN", "program": "dft", "energy_above_hull_meV_per_atom": 1, "magnetic_order": "ferromagnetic"}, "notes_on_the_results": {"notes": ["The plasma frequency is 0.70 eV at 5° from [10−1], 0.43 along [101] and 0.43 along b, with a root mean square of 0.54.", "The resistivity times λ is 123 × 10⁻¹⁶ Ω m² along [10−1], 273 at 4° from [101] and 286 along b, with a harmonic mean of 197.", "The mean plasma frequency is 0.54 eV for the majority spin and 0.00 eV for the minority spin, which add in squares. In these sums the two spins have 0.20 and 0.00 states per eV and atom. With one relaxation time, the current's spin polarisation is 100%, in favour of the majority spin.", "In this method it has few carriers, whose number rests on a slight overlap of the bands, so these figures are only rough."]}, "run_times": {"this_property": ["r²SCAN single point with band energies, 18 runs (12 atoms, 8×8×8 k-mesh, spin-polarised): from 51 s (bands at 251 k-points) to 3.7 min (bands at 654 k-points) on 16 vCPUs, summing to 30 min.", "BoltzTraP2, band interpolation and Boltzmann transport, 4 runs (12 atoms, 7 bands): from 2 s (88 irreducible k-points) to 13 s (1,791 irreducible k-points) on 4 vCPUs (Intel Xeon), summing to 20 s.", "BoltzTraP2, band interpolation and Boltzmann transport (12 atoms, 7 bands, 5,235 irreducible k-points): 72 s on 32 vCPUs (Intel Xeon).", "Together these used 8.6 vCPU-hours."]}}